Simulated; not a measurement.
{"formula": "AuBiSb", "space_group": "C2", "property": "plasma frequency and Fermi velocity", "method": {"name": "r²SCAN+rVV10", "program": "The DFT code and BoltzTraP2 26.3.1", "known_error": "In our tests on 28 metals, its plasma frequencies missed the measured ones by 13% in the median and were mostly too high, most of all in the magnets Fe and FeSn, at 1.7 and 2.6 times the measured."}, "notes": ["BoltzTraP2 interpolated the bands from 1025 irreducible k-points. The sums over the Fermi surface are at 300 K, without spin–orbit coupling. The plasma frequency is Drude's, unscreened. All electrons are taken to have one mean free path λ, which isn't calculated. Correlations that make electrons heavier are left out."], "caution": "The crystal's structure or ground state is in some doubt; see the notes after the results.", "structure": {"cell": {"a": 7.237, "b": 7.19, "c": 7.311, "beta": 116.84}, "sites": [["Au", "4c", 0.2431, 0, 0.2316], ["Bi", "4c", 0.2352, 0.8562, 0.5921], ["Sb", "4c", 0.2215, 0.6468, 0.094]], "relaxed_in": "r²SCAN+rVV10", "starting_structure": "a calculated one, made by putting other elements into a structure from the Materials Project or the Crystallography Open Database and relaxing it with the learned potential PET-OMat"}, "values": {"plasma_frequency_eV": 4.98, "rms_fermi_velocity_1e5_m_per_s": 9.28, "resistivity_times_mean_free_path_1e-16_ohm_m2": 19.3, "lowest_plasma_frequency_eV": 2.0, "highest_plasma_frequency_eV": 6.15, "resistivity_times_mean_free_path_along_best_axis_1e-16_ohm_m2": 13.0, "resistivity_times_mean_free_path_along_worst_axis_1e-16_ohm_m2": 101}, "ground_state": {"method": "r²SCAN+rVV10", "program": "dft", "energy_above_hull_meV_per_atom": 53, "magnetic_order": "none"}, "notes_on_the_results": {"notes": ["The plasma frequency is 6.15 eV at 2° from c, 5.72 along b and 2.00 at 2° from the normal to the bc plane, with a root mean square of 4.98. On their own k-mesh, these sums have 0.31 states per eV and atom at the Fermi level.", "The resistivity times λ is 13.0 × 10⁻¹⁶ Ω m² along c, 14.7 along b and 101 normal to the bc plane, with a harmonic mean of 19.3.", "The remaining notes are on the crystal's structure and ground state.", "The crystal lies 53 meV per atom above another structure of this formula, one from Alexandria in space group P2_13."]}, "run_times": {"this_property": ["r²SCAN+rVV10 single point with band energies, 5 runs (6 atoms, 300 k-points): from 12 s (bands at 138 k-points) to 25 s (bands at 1,025 k-points) on 16 vCPUs, summing to 1.7 min.", "BoltzTraP2, band interpolation and Boltzmann transport, 3 runs (6 atoms, 2 bands): from 5 s (368 irreducible k-points) to 8 s (1,025 irreducible k-points) on 4 vCPUs (Intel Xeon), summing to 19 s.", "Together these used 28 vCPU-minutes."]}}